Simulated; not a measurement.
{"formula": "VRhPt2", "space_group": "Amm2", "property": "plasma frequency and Fermi velocity", "method": {"name": "r²SCAN", "program": "The DFT code and BoltzTraP2 26.3.1", "known_error": "In our tests on 28 metals, its plasma frequencies missed the measured ones by 13% in the median and were mostly too high, most of all in the magnets Fe and FeSn, at 1.7 and 2.6 times the measured."}, "notes": ["BoltzTraP2 interpolated the bands from 2031 irreducible k-points. The sums over the Fermi surface are at 300 K, without spin–orbit coupling. The plasma frequency is Drude's, unscreened. All electrons are taken to have one mean free path λ, which isn't calculated. Correlations that make electrons heavier are left out.", "These are the figures of the magnetic order that is given, and can change much with that order.", "The remaining notes are on the crystal's structure and ground state.", "r²SCAN can give a metal moments that are too large, or that the real one lacks, and can choose the wrong order."], "structure": {"cell": {"a": 4.389, "b": 5.497, "c": 9.47}, "sites": [["V", "2a", 0, 0, 0], ["V", "2b", 0.5, 0, 0.3302], ["Rh", "4d", 0, 0.2478, 0.251], ["Pt", "2a", 0, 0, 0.4962], ["Pt", "2b", 0.5, 0, 0.8325], ["Pt", "4e", 0.5, 0.2459, 0.0825]], "relaxed_in": "r²SCAN", "starting_structure": "a calculated one from the Open Quantum Materials Database"}, "values": {"plasma_frequency_eV": 3.12, "rms_fermi_velocity_1e5_m_per_s": 2.63, "resistivity_times_mean_free_path_1e-16_ohm_m2": 15.0, "lowest_plasma_frequency_eV": 2.59, "highest_plasma_frequency_eV": 3.41, "resistivity_times_mean_free_path_along_best_axis_1e-16_ohm_m2": 13.1, "resistivity_times_mean_free_path_along_worst_axis_1e-16_ohm_m2": 19.4, "spin_polarisation_of_current_percent": 42}, "ground_state": {"method": "r²SCAN", "program": "dft", "energy_above_hull_meV_per_atom": 18, "magnetic_order": "ferrimagnetic"}, "notes_on_the_results": {"notes": ["The plasma frequency is 3.41 eV along c, 3.28 along b and 2.59 along a, with a root mean square of 3.12.", "The resistivity times λ is 13.1 × 10⁻¹⁶ Ω m² along c, 13.9 along b and 19.4 along a, with a harmonic mean of 15.0.", "The mean plasma frequency is 2.62 eV for the majority spin and 1.68 eV for the minority spin, which add in squares. In these sums the two spins have 0.56 and 0.21 states per eV and atom, with root-mean-square velocities of 2.58 and 2.75 × 10⁵ m/s. With one relaxation time, the current's spin polarisation is 42%, in favour of the majority spin."]}, "run_times": {"this_property": ["r²SCAN single point with band energies, 11 runs (8 atoms, 768 k-points, spin-polarised): from 19 s (bands at 120 k-points) to 65 s (bands at 508 k-points) on 16 vCPUs, summing to 5.8 min.", "BoltzTraP2, band interpolation and Boltzmann transport, 4 runs (8 atoms, 20 bands): from 6 s (120 irreducible k-points) to 28 s (2,031 irreducible k-points) on 4 vCPUs (Intel Xeon), summing to 53 s.", "Together these used 97 vCPU-minutes."]}}